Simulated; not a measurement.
{"material": "BaAg5", "structure_type": "space group P6/mmm", "space_group": "P6/mmm (191)", "method": "Plane-wave PAW DFT, on a perfect, fully ordered crystal. r²SCAN, PBEsol and RPBE each relaxed it at 0 K within its space group, and searched its primitive cell for a lower electronic or magnetic state. Each keeps its own lattice. The main method is r²SCAN, whose lattice and moments any further method takes, with no such search. Spin–orbit coupling is left out unless it's named. The linearised Boltzmann equation was solved with harmonic phonons and their couplings from density-functional perturbation theory. It leaves out thermal expansion, anharmonicity, defects, and scattering by other electrons or by spins. A mean resistivity is that of the mean conductivity. A mean free path is the Fermi surface's ρλ over the resistivity, unless it's weighted by the current.", "lab_check": "This method missed its lab check. At room temperature the main method differed from the measured phonon-limited resistivities of 10 compounds by a factor of 1.6 on average (7 too low). Studies of one compound can differ by 70%. It differed from 16 less certain values, most of which include defects' resistance, by a factor of 1.9 on average (15 too low).", "conventional_cell_by_method": {"r²SCAN": {"a_A": 5.8593, "c_A": 4.5797}, "PBEsol": {"a_A": 5.7503, "c_A": 4.5452}, "RPBE": {"a_A": 6.0159, "c_A": 4.7154}}, "primitive_cell_in_r²SCAN": {"vectors_A": [[5.8593, 0.0, 0.0], [-2.9296, 5.0743, 0.0], [0.0, 0.0, 4.5797]], "fractional_sites": [["Ba", 0.0, 0.0, 0.0], ["Ag", 0.3333, 0.6667, 0.0], ["Ag", 0.6667, 0.3333, 0.0], ["Ag", 0.5, 0.0, 0.5], ["Ag", 0.0, 0.5, 0.5], ["Ag", 0.5, 0.5, 0.5]]}, "by_method": {"r²SCAN": {"resistivity_uohm_cm": {"295 K": {"along a": 38.2, "along c": 12.5, "mean": 22.6}, "373 K": {"along a": 45.8, "along c": 15.0, "mean": 27.2}, "673 K": {"along a": 71.4, "along c": 23.9, "mean": 42.9}}, "at_295_K": {"mean_free_path_nm": {"along a": 5.48, "along c": 7.16}, "current_weighted_mean_free_path_nm": {"along a": 6.9, "along c": 7.9}}, "on_the_0_K_Fermi_surface": {"electron_phonon_coupling": 0.729, "transport_coupling": {"along a": 0.911, "along c": 0.966}, "log_mean_phonon_meV": 7.31, "squared_plasma_energy_eV2": {"along a": 14.9, "along c": 49.4}}}, "PBEsol": {"resistivity_uohm_cm": {"295 K": {"along a": 37.0, "along c": 12.2, "mean": 22.1}, "373 K": {"along a": 44.1, "along c": 14.7, "mean": 26.4}, "673 K": {"along a": 66.5, "along c": 23.0, "mean": 40.8}}, "at_295_K": {"mean_free_path_nm": {"along a": 5.39, "along c": 7.48}, "current_weighted_mean_free_path_nm": {"along a": 7.03, "along c": 8.25}}, "on_the_0_K_Fermi_surface": {"electron_phonon_coupling": 0.464, "transport_coupling": {"along a": 0.508, "along c": 0.563}, "log_mean_phonon_meV": 8.02, "squared_plasma_energy_eV2": {"along a": 13.4, "along c": 44.8}}}, "RPBE": {"resistivity_uohm_cm": {"295 K": {"along a": 35.0, "along c": 11.4, "mean": 20.7}, "373 K": {"along a": 43.4, "along c": 14.1, "mean": 25.6}, "673 K": {"along a": 72.4, "along c": 23.6, "mean": 42.9}}, "at_295_K": {"mean_free_path_nm": {"along a": 6.28, "along c": 7.93}, "current_weighted_mean_free_path_nm": {"along a": 7.44, "along c": 8.39}}, "on_the_0_K_Fermi_surface": {"electron_phonon_coupling": 0.478, "transport_coupling": {"along a": 0.518, "along c": 0.525}, "log_mean_phonon_meV": 7.07, "squared_plasma_energy_eV2": {"along a": 15.4, "along c": 47.8}}}, "r²SCAN with spin–orbit coupling": {"resistivity_uohm_cm": {"295 K": {"along a": 39.9, "along c": 12.9, "mean": 23.5}, "373 K": {"along a": 47.9, "along c": 15.6, "mean": 28.3}, "673 K": {"along a": 74.5, "along c": 24.7, "mean": 44.6}}, "at_295_K": {"mean_free_path_nm": {"along a": 5.34, "along c": 7.0}, "current_weighted_mean_free_path_nm": {"along a": 6.76, "along c": 7.75}}, "on_the_0_K_Fermi_surface": {"electron_phonon_coupling": 0.598, "transport_coupling": {"along a": 0.662, "along c": 0.7}, "log_mean_phonon_meV": 7.43, "squared_plasma_energy_eV2": {"along a": 14.4, "along c": 47.6}}}}, "mean_resistivity_at_295_K": {"range_across_methods_as_percent_of_their_mean": 13.0, "over_copper's_in_the_same_functional": {"r²SCAN": 13.7, "PBEsol": 13.6, "RPBE": 11.1, "r²SCAN with spin–orbit coupling": 14.2}}, "convergence_in_r²SCAN_at_295_K": {"meshes": {"electrons": [12, 12, 12], "phonons": [3, 3, 3], "scattering": [12, 12, 12]}, "compared_with": {"electrons": [20, 20, 20], "phonons": [5, 5, 5], "scattering": [18, 18, 18]}, "largest_change_of_the_resistivity_along_an_axis_percent": -0.1}, "run_times": ["r²SCAN relaxation of the crystal, with a search for lower electronic states, in the DFT code (6 atoms): 44 s on 32 vCPUs (AMD EPYC).", "PBEsol relaxation of the crystal, with a search for lower electronic states, in the DFT code (6 atoms): 43 s on 32 vCPUs (Intel Xeon).", "RPBE relaxation of the crystal, with a search for lower electronic states, in the DFT code (6 atoms): 39 s on 32 vCPUs (AMD EPYC).", "r²SCAN phonons and phonon-limited resistivity, in the DFT code, 2 runs (6 atoms): 1,519 to 5,543 s each on 32 vCPUs (AMD EPYC, Intel Xeon).", "PBEsol phonons and phonon-limited resistivity, in the DFT code, 2 runs (6 atoms): 1,035 to 2,044 s each on 32 vCPUs (AMD EPYC).", "RPBE phonons and phonon-limited resistivity, in the DFT code, 2 runs (6 atoms): 107 to 129 s each on one H100.", "r²SCAN with spin–orbit coupling phonons and phonon-limited resistivity, in the DFT code, 2 runs (6 atoms): 415 to 481 s each on one H100.", "r²SCAN phonons and phonon-limited resistivity, in the DFT code (6 atoms): 357 s on one H100."]}